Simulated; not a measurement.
{"series": "XPS shifts: single H atoms in oxygen vacancies in amorphous In–Ga–Zn oxides with In:Ga = 1:3", "what_changes": "Zn's share of the cations, and the rate of cooling where the members' names differ in it", "about": "These values are gathered from the members' own records, and the series may have further members that aren't given here. A pair of members is compared in the methods that have both. The methods disagree on it if two put it in opposite orders, each by more than any stated margin, and it's otherwise too close to tell if one is within that margin. Signs are counted likewise. A percentage is null where the mean size is within the margin. Agreement between methods doesn't show that they're right.", "quantities": [{"quantity": "the mean over a film of the Ga 2p shift of a metal with a share of the trapped electrons at charge −1 (with two electrons trapped on metals), with the hole, in eV", "methods_and_checks": ["Plane-wave PAW DFT in VASP 6.6.1, with the potentials In_d, Ga_d_GW, Zn, O and H, at 450 eV, in a periodic amorphous cell of about 72 metal atoms, made self-consistent at the one k-point (¼, ¼, ¼). Each run begins with a rough one in PBEsol, which in a charged cell gives a BRMIX warning, as it starts from neutral atoms. Every run is a single point at a structure that r²SCAN relaxed in our DFT code, in a cell that a learned potential had quenched. A defect's structure is a minimum from a search about one site. It needn't be the lowest there, nor its charge the stable one. The cell has one defect for about 100 O, and a uniform background cancels any charge. Its O are matched to the perfect film's by the least movement, which also names any vacant site, and a distance from the defect is from the nearest of that site and its H. r²SCAN and LAK are meta-GGAs, and HSE06 is a screened hybrid. A shift is a core electron's binding energy, as XPS sees it, less its element's mean in the perfect cell. An initial-state shift has no hole, and is that of the depth of r²SCAN's 1s level, for the metals too. A shift with the hole comes from the cost in total energy of taking an electron from one atom's O 1s, In 3d, Ga 2p or Zn 2p shell and out of the cell, while the valence electrons relax, without spin, and the atoms and the other core electrons are held. That cost less the 1s level's depth is set against its mean over eight O, or two atoms of that metal, drawn at random from the perfect cell, and the difference is added to the initial-state shift. A defect's cell is aligned with the perfect one on the levels of the half of the atoms that lie furthest from the defect. The atoms described are any hydroxyl's O, the nearest metal to any H on metal and, where electrons are trapped, the nearby metal or pair of metals whose spheres gain most s electrons in r²SCAN. Beside an H, those must also match the metals that hold the electrons in our DFT code. If that leaves no O or no metal, the most changed one is added, which is that within 4 Å whose 1s level the defect moves most, up or down. In, Ga and Zn count as bonded to O within 2.65, 2.35 and 2.5 Å, and to H within 2.45, 2.2 and 2.25, and H to O within 1.3. An initial-state shift can have the wrong sign beside a defect: in our first 450 or so defects, r²SCAN's hole added 0.4 to 1.0 eV at a hydroxyl, and took 0.3 to 1.0 eV from a metal with trapped electrons, 0.2 ± 0.1 from a hydride's metal and 0.1 ± 0.2 from an O beside a vacancy. Beside a charged defect that was alone, with no free carriers, the shifts would be roughly 0.2 eV higher for each positive charge and lower for each negative one, which can be 100% of them, and that isn't added. The few drawn atoms leave the zero of the shifts with a hole unsure by about 0.04 eV, or 8% of a shift of 0.5 eV. In five defects' cells, a cutoff of 600 eV or four k-points moved r²SCAN's shifts by at most 0.01 eV, or 2% of their mean size. Between gases, such shifts were within about 5% of those of PySCF with all electrons, though each metal had only two or three gases. No larger cell was tried, and no second code has repeated a film. Against hydroxyls' measured O 1s shifts in eight crystalline hydroxides and oxyhydroxides, r²SCAN's were 14% (0.16 eV) off on average, mostly too small, which passes our bar of 25%. LAK's and HSE06's were 12% off. In amorphous InGaZnO₄, ZnGa₂O₄ and ZnAl₂O₄, seven separations of O 1s from a metal's line, less the same in that metal's own oxide, were 92% (0.23 eV) off in r²SCAN, which misses that bar, though the sources themselves scatter by 0.1 to 0.3 eV. The shifts of metal–metal bonds in GaSe and InSe had the right sign and were 33% too small, but are too few for a test. No shift at a vacancy or a hydride was checked. Sites with no such form, which can be most of them, give no value. Two sites that lead to one form count once, and a quantity is over those that have it in all its methods. The methods share their atoms, so they can agree on a difference that is only the sample's scatter."], "members": [{"member": "In:Ga:Zn = 1:3:2, cooled at 10 K/ps", "note": "Over 22 values, with a standard error of about 0.07. In 3, the form leaves a lasting rearrangement of the film. In 22, the form is of a sort that in HSE06 is almost never as stable as charge +1, except in Ga-rich films with no In. In 7, the form lies over another that a wider search found at its site. In 4, the form is shallow in r²SCAN, and may ionise in a larger cell. In 1, the form relaxes to another structure in HSE06.", "r²SCAN": -0.52, "LAK": -0.55, "HSE06": -0.56}, {"member": "In:Ga:Zn = 1:3:6, cooled at 10 K/ps", "note": "Over 23 values, with a standard error of about 0.05. In 7, the form is shallow in r²SCAN, and may ionise in a larger cell. In 14, the form lies over another that a wider search found at its site. In 23, the form is of a sort that in HSE06 is almost never as stable as charge +1, except in Ga-rich films with no In. In 1, the form leaves a lasting rearrangement of the film. In 1, the form relaxes to another structure in HSE06.", "r²SCAN": -0.56, "LAK": -0.59, "HSE06": -0.61}], "agreement": {"margin": 0.1, "all methods": {"on_each_member's_sign": {"agree": 2, "disagree": 0}, "on_each_pair's_order": {"agree": 0, "disagree": 0, "too_close_to_tell": 1}}, "LAK against r²SCAN": {"on_each_member's_sign": {"agree": 2, "disagree": 0}, "on_each_pair's_order": {"agree": 0, "disagree": 0, "too_close_to_tell": 1}, "mean_difference": -0.03, "mean_absolute_difference_as_percent_of_the_mean_size": 5.6, "mean_absolute_difference_in_changes_between_members_as_percent_of_their_mean_size": null}, "HSE06 against r²SCAN": {"on_each_member's_sign": {"agree": 2, "disagree": 0}, "on_each_pair's_order": {"agree": 0, "disagree": 0, "too_close_to_tell": 1}, "mean_difference": -0.045, "mean_absolute_difference_as_percent_of_the_mean_size": 8.3, "mean_absolute_difference_in_changes_between_members_as_percent_of_their_mean_size": null}}}, {"quantity": "the mean over a film of the Ga 2p shift of the nearest metal to an H on metal at charge +1, with the hole, in eV", "methods_and_checks": ["Plane-wave PAW DFT in VASP 6.6.1, with the potentials In_d, Ga_d_GW, Zn, O and H, at 450 eV, in a periodic amorphous cell of about 72 metal atoms, made self-consistent at the one k-point (¼, ¼, ¼). Each run begins with a rough one in PBEsol, which in a charged cell gives a BRMIX warning, as it starts from neutral atoms. Every run is a single point at a structure that r²SCAN relaxed in our DFT code, in a cell that a learned potential had quenched. A defect's structure is a minimum from a search about one site. It needn't be the lowest there, nor its charge the stable one. The cell has one defect for about 100 O, and a uniform background cancels any charge. Its O are matched to the perfect film's by the least movement, which also names any vacant site, and a distance from the defect is from the nearest of that site and its H. r²SCAN and LAK are meta-GGAs, and HSE06 is a screened hybrid. A shift is a core electron's binding energy, as XPS sees it, less its element's mean in the perfect cell. An initial-state shift has no hole, and is that of the depth of r²SCAN's 1s level, for the metals too. A shift with the hole comes from the cost in total energy of taking an electron from one atom's O 1s, In 3d, Ga 2p or Zn 2p shell and out of the cell, while the valence electrons relax, without spin, and the atoms and the other core electrons are held. That cost less the 1s level's depth is set against its mean over eight O, or two atoms of that metal, drawn at random from the perfect cell, and the difference is added to the initial-state shift. A defect's cell is aligned with the perfect one on the levels of the half of the atoms that lie furthest from the defect. The atoms described are any hydroxyl's O, the nearest metal to any H on metal and, where electrons are trapped, the nearby metal or pair of metals whose spheres gain most s electrons in r²SCAN. Beside an H, those must also match the metals that hold the electrons in our DFT code. If that leaves no O or no metal, the most changed one is added, which is that within 4 Å whose 1s level the defect moves most, up or down. In, Ga and Zn count as bonded to O within 2.65, 2.35 and 2.5 Å, and to H within 2.45, 2.2 and 2.25, and H to O within 1.3. An initial-state shift can have the wrong sign beside a defect: in our first 450 or so defects, r²SCAN's hole added 0.4 to 1.0 eV at a hydroxyl, and took 0.3 to 1.0 eV from a metal with trapped electrons, 0.2 ± 0.1 from a hydride's metal and 0.1 ± 0.2 from an O beside a vacancy. Beside a charged defect that was alone, with no free carriers, the shifts would be roughly 0.2 eV higher for each positive charge and lower for each negative one, which can be 100% of them, and that isn't added. The few drawn atoms leave the zero of the shifts with a hole unsure by about 0.04 eV, or 8% of a shift of 0.5 eV. In five defects' cells, a cutoff of 600 eV or four k-points moved r²SCAN's shifts by at most 0.01 eV, or 2% of their mean size. Between gases, such shifts were within about 5% of those of PySCF with all electrons, though each metal had only two or three gases. No larger cell was tried, and no second code has repeated a film. Against hydroxyls' measured O 1s shifts in eight crystalline hydroxides and oxyhydroxides, r²SCAN's were 14% (0.16 eV) off on average, mostly too small, which passes our bar of 25%. LAK's and HSE06's were 12% off. In amorphous InGaZnO₄, ZnGa₂O₄ and ZnAl₂O₄, seven separations of O 1s from a metal's line, less the same in that metal's own oxide, were 92% (0.23 eV) off in r²SCAN, which misses that bar, though the sources themselves scatter by 0.1 to 0.3 eV. The shifts of metal–metal bonds in GaSe and InSe had the right sign and were 33% too small, but are too few for a test. No shift at a vacancy or a hydride was checked. Sites with no such form, which can be most of them, give no value. Two sites that lead to one form count once, and a quantity is over those that have it in all its methods. The methods share their atoms, so they can agree on a difference that is only the sample's scatter."], "members": [{"member": "In:Ga:Zn = 1:3:2, cooled at 10 K/ps", "note": "Over 18 values, with a standard error of about 0.06. In 2, the form lies over another that a wider search found at its site. In 1, the form leaves a lasting rearrangement of the film.", "r²SCAN": 0.34, "LAK": 0.34, "HSE06": 0.36}, {"member": "In:Ga:Zn = 1:3:6, cooled at 10 K/ps", "note": "Over 13 values, with a standard error of about 0.07. In 2, the form leaves a lasting rearrangement of the film.", "r²SCAN": 0.18, "LAK": 0.18, "HSE06": 0.19}], "agreement": {"margin": 0.1, "all methods": {"on_each_member's_sign": {"agree": 2, "disagree": 0}, "on_each_pair's_order": {"agree": 1, "disagree": 0}}, "LAK against r²SCAN": {"on_each_member's_sign": {"agree": 2, "disagree": 0}, "on_each_pair's_order": {"agree": 1, "disagree": 0}, "mean_difference": 0.0, "mean_absolute_difference_as_percent_of_the_mean_size": 0.0, "mean_absolute_difference_in_changes_between_members_as_percent_of_their_mean_size": 0.0}, "HSE06 against r²SCAN": {"on_each_member's_sign": {"agree": 2, "disagree": 0}, "on_each_pair's_order": {"agree": 1, "disagree": 0}, "mean_difference": 0.015, "mean_absolute_difference_as_percent_of_the_mean_size": 5.8, "mean_absolute_difference_in_changes_between_members_as_percent_of_their_mean_size": 6.2}}}, {"quantity": "the mean over a film of the Ga 2p shift of the nearest metal to an H on metal at charge −1 (with two electrons trapped on metals), with the hole, in eV", "methods_and_checks": ["Plane-wave PAW DFT in VASP 6.6.1, with the potentials In_d, Ga_d_GW, Zn, O and H, at 450 eV, in a periodic amorphous cell of about 72 metal atoms, made self-consistent at the one k-point (¼, ¼, ¼). Each run begins with a rough one in PBEsol, which in a charged cell gives a BRMIX warning, as it starts from neutral atoms. Every run is a single point at a structure that r²SCAN relaxed in our DFT code, in a cell that a learned potential had quenched. A defect's structure is a minimum from a search about one site. It needn't be the lowest there, nor its charge the stable one. The cell has one defect for about 100 O, and a uniform background cancels any charge. Its O are matched to the perfect film's by the least movement, which also names any vacant site, and a distance from the defect is from the nearest of that site and its H. r²SCAN and LAK are meta-GGAs, and HSE06 is a screened hybrid. A shift is a core electron's binding energy, as XPS sees it, less its element's mean in the perfect cell. An initial-state shift has no hole, and is that of the depth of r²SCAN's 1s level, for the metals too. A shift with the hole comes from the cost in total energy of taking an electron from one atom's O 1s, In 3d, Ga 2p or Zn 2p shell and out of the cell, while the valence electrons relax, without spin, and the atoms and the other core electrons are held. That cost less the 1s level's depth is set against its mean over eight O, or two atoms of that metal, drawn at random from the perfect cell, and the difference is added to the initial-state shift. A defect's cell is aligned with the perfect one on the levels of the half of the atoms that lie furthest from the defect. The atoms described are any hydroxyl's O, the nearest metal to any H on metal and, where electrons are trapped, the nearby metal or pair of metals whose spheres gain most s electrons in r²SCAN. Beside an H, those must also match the metals that hold the electrons in our DFT code. If that leaves no O or no metal, the most changed one is added, which is that within 4 Å whose 1s level the defect moves most, up or down. In, Ga and Zn count as bonded to O within 2.65, 2.35 and 2.5 Å, and to H within 2.45, 2.2 and 2.25, and H to O within 1.3. An initial-state shift can have the wrong sign beside a defect: in our first 450 or so defects, r²SCAN's hole added 0.4 to 1.0 eV at a hydroxyl, and took 0.3 to 1.0 eV from a metal with trapped electrons, 0.2 ± 0.1 from a hydride's metal and 0.1 ± 0.2 from an O beside a vacancy. Beside a charged defect that was alone, with no free carriers, the shifts would be roughly 0.2 eV higher for each positive charge and lower for each negative one, which can be 100% of them, and that isn't added. The few drawn atoms leave the zero of the shifts with a hole unsure by about 0.04 eV, or 8% of a shift of 0.5 eV. In five defects' cells, a cutoff of 600 eV or four k-points moved r²SCAN's shifts by at most 0.01 eV, or 2% of their mean size. Between gases, such shifts were within about 5% of those of PySCF with all electrons, though each metal had only two or three gases. No larger cell was tried, and no second code has repeated a film. Against hydroxyls' measured O 1s shifts in eight crystalline hydroxides and oxyhydroxides, r²SCAN's were 14% (0.16 eV) off on average, mostly too small, which passes our bar of 25%. LAK's and HSE06's were 12% off. In amorphous InGaZnO₄, ZnGa₂O₄ and ZnAl₂O₄, seven separations of O 1s from a metal's line, less the same in that metal's own oxide, were 92% (0.23 eV) off in r²SCAN, which misses that bar, though the sources themselves scatter by 0.1 to 0.3 eV. The shifts of metal–metal bonds in GaSe and InSe had the right sign and were 33% too small, but are too few for a test. No shift at a vacancy or a hydride was checked. Sites with no such form, which can be most of them, give no value. Two sites that lead to one form count once, and a quantity is over those that have it in all its methods. The methods share their atoms, so they can agree on a difference that is only the sample's scatter."], "members": [{"member": "In:Ga:Zn = 1:3:2, cooled at 10 K/ps", "note": "Over 15 values, with a standard error of about 0.05. In 4, the form leaves a lasting rearrangement of the film. In 15, the form is of a sort that in HSE06 is almost never as stable as charge +1, except in Ga-rich films with no In. In 6, the form is shallow in r²SCAN, and may ionise in a larger cell. In 5, the form lies over another that a wider search found at its site.", "r²SCAN": -0.15, "LAK": -0.16, "HSE06": -0.17}, {"member": "In:Ga:Zn = 1:3:6, cooled at 10 K/ps", "note": "Over 11 values, with a standard error of about 0.08. In 7, the form is shallow in r²SCAN, and may ionise in a larger cell. In 11, the form is of a sort that in HSE06 is almost never as stable as charge +1, except in Ga-rich films with no In. In 5, the form lies over another that a wider search found at its site.", "r²SCAN": 0.05, "LAK": 0.06, "HSE06": 0.05}], "agreement": {"margin": 0.11, "all methods": {"on_each_member's_sign": {"agree": 1, "disagree": 0, "too_close_to_tell": 1}, "on_each_pair's_order": {"agree": 1, "disagree": 0}}, "LAK against r²SCAN": {"on_each_member's_sign": {"agree": 1, "disagree": 0, "too_close_to_tell": 1}, "on_each_pair's_order": {"agree": 1, "disagree": 0}, "mean_difference": 0.0, "mean_absolute_difference_as_percent_of_the_mean_size": null, "mean_absolute_difference_in_changes_between_members_as_percent_of_their_mean_size": 10.0}, "HSE06 against r²SCAN": {"on_each_member's_sign": {"agree": 1, "disagree": 0, "too_close_to_tell": 1}, "on_each_pair's_order": {"agree": 1, "disagree": 0}, "mean_difference": -0.01, "mean_absolute_difference_as_percent_of_the_mean_size": null, "mean_absolute_difference_in_changes_between_members_as_percent_of_their_mean_size": 10.0}}}, {"quantity": "the mean over a film of the In 3d shift of a metal with a share of the trapped electrons at charge −1 (with two electrons trapped on metals), with the hole, in eV", "methods_and_checks": ["Plane-wave PAW DFT in VASP 6.6.1, with the potentials In_d, Ga_d_GW, Zn, O and H, at 450 eV, in a periodic amorphous cell of about 72 metal atoms, made self-consistent at the one k-point (¼, ¼, ¼). Each run begins with a rough one in PBEsol, which in a charged cell gives a BRMIX warning, as it starts from neutral atoms. Every run is a single point at a structure that r²SCAN relaxed in our DFT code, in a cell that a learned potential had quenched. A defect's structure is a minimum from a search about one site. It needn't be the lowest there, nor its charge the stable one. The cell has one defect for about 100 O, and a uniform background cancels any charge. Its O are matched to the perfect film's by the least movement, which also names any vacant site, and a distance from the defect is from the nearest of that site and its H. r²SCAN and LAK are meta-GGAs, and HSE06 is a screened hybrid. A shift is a core electron's binding energy, as XPS sees it, less its element's mean in the perfect cell. An initial-state shift has no hole, and is that of the depth of r²SCAN's 1s level, for the metals too. A shift with the hole comes from the cost in total energy of taking an electron from one atom's O 1s, In 3d, Ga 2p or Zn 2p shell and out of the cell, while the valence electrons relax, without spin, and the atoms and the other core electrons are held. That cost less the 1s level's depth is set against its mean over eight O, or two atoms of that metal, drawn at random from the perfect cell, and the difference is added to the initial-state shift. A defect's cell is aligned with the perfect one on the levels of the half of the atoms that lie furthest from the defect. The atoms described are any hydroxyl's O, the nearest metal to any H on metal and, where electrons are trapped, the nearby metal or pair of metals whose spheres gain most s electrons in r²SCAN. Beside an H, those must also match the metals that hold the electrons in our DFT code. If that leaves no O or no metal, the most changed one is added, which is that within 4 Å whose 1s level the defect moves most, up or down. In, Ga and Zn count as bonded to O within 2.65, 2.35 and 2.5 Å, and to H within 2.45, 2.2 and 2.25, and H to O within 1.3. An initial-state shift can have the wrong sign beside a defect: in our first 450 or so defects, r²SCAN's hole added 0.4 to 1.0 eV at a hydroxyl, and took 0.3 to 1.0 eV from a metal with trapped electrons, 0.2 ± 0.1 from a hydride's metal and 0.1 ± 0.2 from an O beside a vacancy. Beside a charged defect that was alone, with no free carriers, the shifts would be roughly 0.2 eV higher for each positive charge and lower for each negative one, which can be 100% of them, and that isn't added. The few drawn atoms leave the zero of the shifts with a hole unsure by about 0.04 eV, or 8% of a shift of 0.5 eV. In five defects' cells, a cutoff of 600 eV or four k-points moved r²SCAN's shifts by at most 0.01 eV, or 2% of their mean size. Between gases, such shifts were within about 5% of those of PySCF with all electrons, though each metal had only two or three gases. No larger cell was tried, and no second code has repeated a film. Against hydroxyls' measured O 1s shifts in eight crystalline hydroxides and oxyhydroxides, r²SCAN's were 14% (0.16 eV) off on average, mostly too small, which passes our bar of 25%. LAK's and HSE06's were 12% off. In amorphous InGaZnO₄, ZnGa₂O₄ and ZnAl₂O₄, seven separations of O 1s from a metal's line, less the same in that metal's own oxide, were 92% (0.23 eV) off in r²SCAN, which misses that bar, though the sources themselves scatter by 0.1 to 0.3 eV. The shifts of metal–metal bonds in GaSe and InSe had the right sign and were 33% too small, but are too few for a test. No shift at a vacancy or a hydride was checked. Sites with no such form, which can be most of them, give no value. Two sites that lead to one form count once, and a quantity is over those that have it in all its methods. The methods share their atoms, so they can agree on a difference that is only the sample's scatter."], "members": [{"member": "In:Ga:Zn = 1:3:2, cooled at 10 K/ps", "note": "Over 13 values, with a standard error of about 0.08. In 4, the form leaves a lasting rearrangement of the film. In 13, the form is of a sort that in HSE06 is almost never as stable as charge +1, except in Ga-rich films with no In. In 3, the form lies over another that a wider search found at its site. In 4, the form is shallow in r²SCAN, and may ionise in a larger cell.", "r²SCAN": -0.5, "LAK": -0.48, "HSE06": -0.56}, {"member": "In:Ga:Zn = 1:3:6, cooled at 10 K/ps", "note": "Over 8 values, with a standard error of about 0.11. In 6, the form is shallow in r²SCAN, and may ionise in a larger cell. In 8, the form is of a sort that in HSE06 is almost never as stable as charge +1, except in Ga-rich films with no In. In 5, the form lies over another that a wider search found at its site. In 1, the form leaves a lasting rearrangement of the film. In 1, the form relaxes to another structure in HSE06.", "r²SCAN": -0.64, "LAK": -0.66, "HSE06": -0.74}], "agreement": {"margin": 0.16, "all methods": {"on_each_member's_sign": {"agree": 2, "disagree": 0}, "on_each_pair's_order": {"agree": 0, "disagree": 0, "too_close_to_tell": 1}}, "LAK against r²SCAN": {"on_each_member's_sign": {"agree": 2, "disagree": 0}, "on_each_pair's_order": {"agree": 0, "disagree": 0, "too_close_to_tell": 1}, "mean_difference": 0.0, "mean_absolute_difference_as_percent_of_the_mean_size": 3.5, "mean_absolute_difference_in_changes_between_members_as_percent_of_their_mean_size": null}, "HSE06 against r²SCAN": {"on_each_member's_sign": {"agree": 2, "disagree": 0}, "on_each_pair's_order": {"agree": 0, "disagree": 0, "too_close_to_tell": 1}, "mean_difference": -0.08, "mean_absolute_difference_as_percent_of_the_mean_size": 14.0, "mean_absolute_difference_in_changes_between_members_as_percent_of_their_mean_size": null}}}, {"quantity": "the mean over a film of the O 1s shift of the most changed O within 4 Å at charge +1, with the hole, in eV", "methods_and_checks": ["Plane-wave PAW DFT in VASP 6.6.1, with the potentials In_d, Ga_d_GW, Zn, O and H, at 450 eV, in a periodic amorphous cell of about 72 metal atoms, made self-consistent at the one k-point (¼, ¼, ¼). Each run begins with a rough one in PBEsol, which in a charged cell gives a BRMIX warning, as it starts from neutral atoms. Every run is a single point at a structure that r²SCAN relaxed in our DFT code, in a cell that a learned potential had quenched. A defect's structure is a minimum from a search about one site. It needn't be the lowest there, nor its charge the stable one. The cell has one defect for about 100 O, and a uniform background cancels any charge. Its O are matched to the perfect film's by the least movement, which also names any vacant site, and a distance from the defect is from the nearest of that site and its H. r²SCAN and LAK are meta-GGAs, and HSE06 is a screened hybrid. A shift is a core electron's binding energy, as XPS sees it, less its element's mean in the perfect cell. An initial-state shift has no hole, and is that of the depth of r²SCAN's 1s level, for the metals too. A shift with the hole comes from the cost in total energy of taking an electron from one atom's O 1s, In 3d, Ga 2p or Zn 2p shell and out of the cell, while the valence electrons relax, without spin, and the atoms and the other core electrons are held. That cost less the 1s level's depth is set against its mean over eight O, or two atoms of that metal, drawn at random from the perfect cell, and the difference is added to the initial-state shift. A defect's cell is aligned with the perfect one on the levels of the half of the atoms that lie furthest from the defect. The atoms described are any hydroxyl's O, the nearest metal to any H on metal and, where electrons are trapped, the nearby metal or pair of metals whose spheres gain most s electrons in r²SCAN. Beside an H, those must also match the metals that hold the electrons in our DFT code. If that leaves no O or no metal, the most changed one is added, which is that within 4 Å whose 1s level the defect moves most, up or down. In, Ga and Zn count as bonded to O within 2.65, 2.35 and 2.5 Å, and to H within 2.45, 2.2 and 2.25, and H to O within 1.3. An initial-state shift can have the wrong sign beside a defect: in our first 450 or so defects, r²SCAN's hole added 0.4 to 1.0 eV at a hydroxyl, and took 0.3 to 1.0 eV from a metal with trapped electrons, 0.2 ± 0.1 from a hydride's metal and 0.1 ± 0.2 from an O beside a vacancy. Beside a charged defect that was alone, with no free carriers, the shifts would be roughly 0.2 eV higher for each positive charge and lower for each negative one, which can be 100% of them, and that isn't added. The few drawn atoms leave the zero of the shifts with a hole unsure by about 0.04 eV, or 8% of a shift of 0.5 eV. In five defects' cells, a cutoff of 600 eV or four k-points moved r²SCAN's shifts by at most 0.01 eV, or 2% of their mean size. Between gases, such shifts were within about 5% of those of PySCF with all electrons, though each metal had only two or three gases. No larger cell was tried, and no second code has repeated a film. Against hydroxyls' measured O 1s shifts in eight crystalline hydroxides and oxyhydroxides, r²SCAN's were 14% (0.16 eV) off on average, mostly too small, which passes our bar of 25%. LAK's and HSE06's were 12% off. In amorphous InGaZnO₄, ZnGa₂O₄ and ZnAl₂O₄, seven separations of O 1s from a metal's line, less the same in that metal's own oxide, were 92% (0.23 eV) off in r²SCAN, which misses that bar, though the sources themselves scatter by 0.1 to 0.3 eV. The shifts of metal–metal bonds in GaSe and InSe had the right sign and were 33% too small, but are too few for a test. No shift at a vacancy or a hydride was checked. Sites with no such form, which can be most of them, give no value. Two sites that lead to one form count once, and a quantity is over those that have it in all its methods. The methods share their atoms, so they can agree on a difference that is only the sample's scatter."], "members": [{"member": "In:Ga:Zn = 1:3:2, cooled at 10 K/ps", "note": "Over 24 values, with a standard error of about 0.10. In 2, the form lies over another that a wider search found at its site. In 1, the form leaves a lasting rearrangement of the film.", "r²SCAN": 0.32, "LAK": 0.33, "HSE06": 0.34}, {"member": "In:Ga:Zn = 1:3:6, cooled at 10 K/ps", "note": "Over 24 values, with a standard error of about 0.08. In 4, the form leaves a lasting rearrangement of the film.", "r²SCAN": 0.23, "LAK": 0.24, "HSE06": 0.24}], "agreement": {"margin": 0.15, "all methods": {"on_each_member's_sign": {"agree": 2, "disagree": 0}, "on_each_pair's_order": {"agree": 0, "disagree": 0, "too_close_to_tell": 1}}, "LAK against r²SCAN": {"on_each_member's_sign": {"agree": 2, "disagree": 0}, "on_each_pair's_order": {"agree": 0, "disagree": 0, "too_close_to_tell": 1}, "mean_difference": 0.01, "mean_absolute_difference_as_percent_of_the_mean_size": 3.6, "mean_absolute_difference_in_changes_between_members_as_percent_of_their_mean_size": null}, "HSE06 against r²SCAN": {"on_each_member's_sign": {"agree": 2, "disagree": 0}, "on_each_pair's_order": {"agree": 0, "disagree": 0, "too_close_to_tell": 1}, "mean_difference": 0.015, "mean_absolute_difference_as_percent_of_the_mean_size": 5.5, "mean_absolute_difference_in_changes_between_members_as_percent_of_their_mean_size": null}}}, {"quantity": "the mean over a film of the O 1s shift of the most changed O within 4 Å at charge −1 (with two electrons trapped on metals), with the hole, in eV", "methods_and_checks": ["Plane-wave PAW DFT in VASP 6.6.1, with the potentials In_d, Ga_d_GW, Zn, O and H, at 450 eV, in a periodic amorphous cell of about 72 metal atoms, made self-consistent at the one k-point (¼, ¼, ¼). Each run begins with a rough one in PBEsol, which in a charged cell gives a BRMIX warning, as it starts from neutral atoms. Every run is a single point at a structure that r²SCAN relaxed in our DFT code, in a cell that a learned potential had quenched. A defect's structure is a minimum from a search about one site. It needn't be the lowest there, nor its charge the stable one. The cell has one defect for about 100 O, and a uniform background cancels any charge. Its O are matched to the perfect film's by the least movement, which also names any vacant site, and a distance from the defect is from the nearest of that site and its H. r²SCAN and LAK are meta-GGAs, and HSE06 is a screened hybrid. A shift is a core electron's binding energy, as XPS sees it, less its element's mean in the perfect cell. An initial-state shift has no hole, and is that of the depth of r²SCAN's 1s level, for the metals too. A shift with the hole comes from the cost in total energy of taking an electron from one atom's O 1s, In 3d, Ga 2p or Zn 2p shell and out of the cell, while the valence electrons relax, without spin, and the atoms and the other core electrons are held. That cost less the 1s level's depth is set against its mean over eight O, or two atoms of that metal, drawn at random from the perfect cell, and the difference is added to the initial-state shift. A defect's cell is aligned with the perfect one on the levels of the half of the atoms that lie furthest from the defect. The atoms described are any hydroxyl's O, the nearest metal to any H on metal and, where electrons are trapped, the nearby metal or pair of metals whose spheres gain most s electrons in r²SCAN. Beside an H, those must also match the metals that hold the electrons in our DFT code. If that leaves no O or no metal, the most changed one is added, which is that within 4 Å whose 1s level the defect moves most, up or down. In, Ga and Zn count as bonded to O within 2.65, 2.35 and 2.5 Å, and to H within 2.45, 2.2 and 2.25, and H to O within 1.3. An initial-state shift can have the wrong sign beside a defect: in our first 450 or so defects, r²SCAN's hole added 0.4 to 1.0 eV at a hydroxyl, and took 0.3 to 1.0 eV from a metal with trapped electrons, 0.2 ± 0.1 from a hydride's metal and 0.1 ± 0.2 from an O beside a vacancy. Beside a charged defect that was alone, with no free carriers, the shifts would be roughly 0.2 eV higher for each positive charge and lower for each negative one, which can be 100% of them, and that isn't added. The few drawn atoms leave the zero of the shifts with a hole unsure by about 0.04 eV, or 8% of a shift of 0.5 eV. In five defects' cells, a cutoff of 600 eV or four k-points moved r²SCAN's shifts by at most 0.01 eV, or 2% of their mean size. Between gases, such shifts were within about 5% of those of PySCF with all electrons, though each metal had only two or three gases. No larger cell was tried, and no second code has repeated a film. Against hydroxyls' measured O 1s shifts in eight crystalline hydroxides and oxyhydroxides, r²SCAN's were 14% (0.16 eV) off on average, mostly too small, which passes our bar of 25%. LAK's and HSE06's were 12% off. In amorphous InGaZnO₄, ZnGa₂O₄ and ZnAl₂O₄, seven separations of O 1s from a metal's line, less the same in that metal's own oxide, were 92% (0.23 eV) off in r²SCAN, which misses that bar, though the sources themselves scatter by 0.1 to 0.3 eV. The shifts of metal–metal bonds in GaSe and InSe had the right sign and were 33% too small, but are too few for a test. No shift at a vacancy or a hydride was checked. Sites with no such form, which can be most of them, give no value. Two sites that lead to one form count once, and a quantity is over those that have it in all its methods. The methods share their atoms, so they can agree on a difference that is only the sample's scatter."], "members": [{"member": "In:Ga:Zn = 1:3:2, cooled at 10 K/ps", "note": "Over 26 values, with a standard error of about 0.08. In 5, the form leaves a lasting rearrangement of the film. In 26, the form is of a sort that in HSE06 is almost never as stable as charge +1, except in Ga-rich films with no In. In 8, the form lies over another that a wider search found at its site. In 8, the form is shallow in r²SCAN, and may ionise in a larger cell. In 1, the form relaxes to another structure in HSE06.", "r²SCAN": -0.41, "LAK": -0.42, "HSE06": -0.43}, {"member": "In:Ga:Zn = 1:3:6, cooled at 10 K/ps", "note": "Over 31 values, with a standard error of about 0.07. In 2, the form leaves a lasting rearrangement of the film. In 31, the form is of a sort that in HSE06 is almost never as stable as charge +1, except in Ga-rich films with no In. In 14, the form is shallow in r²SCAN, and may ionise in a larger cell. In 16, the form lies over another that a wider search found at its site. In 1, the form relaxes to another structure in HSE06.", "r²SCAN": -0.45, "LAK": -0.47, "HSE06": -0.49}], "agreement": {"margin": 0.12, "all methods": {"on_each_member's_sign": {"agree": 2, "disagree": 0}, "on_each_pair's_order": {"agree": 0, "disagree": 0, "too_close_to_tell": 1}}, "LAK against r²SCAN": {"on_each_member's_sign": {"agree": 2, "disagree": 0}, "on_each_pair's_order": {"agree": 0, "disagree": 0, "too_close_to_tell": 1}, "mean_difference": -0.015, "mean_absolute_difference_as_percent_of_the_mean_size": 3.5, "mean_absolute_difference_in_changes_between_members_as_percent_of_their_mean_size": null}, "HSE06 against r²SCAN": {"on_each_member's_sign": {"agree": 2, "disagree": 0}, "on_each_pair's_order": {"agree": 0, "disagree": 0, "too_close_to_tell": 1}, "mean_difference": -0.03, "mean_absolute_difference_as_percent_of_the_mean_size": 7.0, "mean_absolute_difference_in_changes_between_members_as_percent_of_their_mean_size": null}}}, {"quantity": "the mean over a film of the Zn 2p shift of a metal with a share of the trapped electrons at charge −1 (with two electrons trapped on metals), with the hole, in eV", "methods_and_checks": ["Plane-wave PAW DFT in VASP 6.6.1, with the potentials In_d, Ga_d_GW, Zn, O and H, at 450 eV, in a periodic amorphous cell of about 72 metal atoms, made self-consistent at the one k-point (¼, ¼, ¼). Each run begins with a rough one in PBEsol, which in a charged cell gives a BRMIX warning, as it starts from neutral atoms. Every run is a single point at a structure that r²SCAN relaxed in our DFT code, in a cell that a learned potential had quenched. A defect's structure is a minimum from a search about one site. It needn't be the lowest there, nor its charge the stable one. The cell has one defect for about 100 O, and a uniform background cancels any charge. Its O are matched to the perfect film's by the least movement, which also names any vacant site, and a distance from the defect is from the nearest of that site and its H. r²SCAN and LAK are meta-GGAs, and HSE06 is a screened hybrid. A shift is a core electron's binding energy, as XPS sees it, less its element's mean in the perfect cell. An initial-state shift has no hole, and is that of the depth of r²SCAN's 1s level, for the metals too. A shift with the hole comes from the cost in total energy of taking an electron from one atom's O 1s, In 3d, Ga 2p or Zn 2p shell and out of the cell, while the valence electrons relax, without spin, and the atoms and the other core electrons are held. That cost less the 1s level's depth is set against its mean over eight O, or two atoms of that metal, drawn at random from the perfect cell, and the difference is added to the initial-state shift. A defect's cell is aligned with the perfect one on the levels of the half of the atoms that lie furthest from the defect. The atoms described are any hydroxyl's O, the nearest metal to any H on metal and, where electrons are trapped, the nearby metal or pair of metals whose spheres gain most s electrons in r²SCAN. Beside an H, those must also match the metals that hold the electrons in our DFT code. If that leaves no O or no metal, the most changed one is added, which is that within 4 Å whose 1s level the defect moves most, up or down. In, Ga and Zn count as bonded to O within 2.65, 2.35 and 2.5 Å, and to H within 2.45, 2.2 and 2.25, and H to O within 1.3. An initial-state shift can have the wrong sign beside a defect: in our first 450 or so defects, r²SCAN's hole added 0.4 to 1.0 eV at a hydroxyl, and took 0.3 to 1.0 eV from a metal with trapped electrons, 0.2 ± 0.1 from a hydride's metal and 0.1 ± 0.2 from an O beside a vacancy. Beside a charged defect that was alone, with no free carriers, the shifts would be roughly 0.2 eV higher for each positive charge and lower for each negative one, which can be 100% of them, and that isn't added. The few drawn atoms leave the zero of the shifts with a hole unsure by about 0.04 eV, or 8% of a shift of 0.5 eV. In five defects' cells, a cutoff of 600 eV or four k-points moved r²SCAN's shifts by at most 0.01 eV, or 2% of their mean size. Between gases, such shifts were within about 5% of those of PySCF with all electrons, though each metal had only two or three gases. No larger cell was tried, and no second code has repeated a film. Against hydroxyls' measured O 1s shifts in eight crystalline hydroxides and oxyhydroxides, r²SCAN's were 14% (0.16 eV) off on average, mostly too small, which passes our bar of 25%. LAK's and HSE06's were 12% off. In amorphous InGaZnO₄, ZnGa₂O₄ and ZnAl₂O₄, seven separations of O 1s from a metal's line, less the same in that metal's own oxide, were 92% (0.23 eV) off in r²SCAN, which misses that bar, though the sources themselves scatter by 0.1 to 0.3 eV. The shifts of metal–metal bonds in GaSe and InSe had the right sign and were 33% too small, but are too few for a test. No shift at a vacancy or a hydride was checked. Sites with no such form, which can be most of them, give no value. Two sites that lead to one form count once, and a quantity is over those that have it in all its methods. The methods share their atoms, so they can agree on a difference that is only the sample's scatter."], "members": [{"member": "In:Ga:Zn = 1:3:2, cooled at 10 K/ps", "note": "Over 11 values, with a standard error of about 0.14. In 5, the form lies over another that a wider search found at its site. In 11, the form is of a sort that in HSE06 is almost never as stable as charge +1, except in Ga-rich films with no In. In 5, the form is shallow in r²SCAN, and may ionise in a larger cell. In 1, the form leaves a lasting rearrangement of the film.", "r²SCAN": -0.14, "LAK": -0.22, "HSE06": -0.22}, {"member": "In:Ga:Zn = 1:3:6, cooled at 10 K/ps", "note": "Over 21 values, with a standard error of about 0.06. In 1, the form leaves a lasting rearrangement of the film. In 21, the form is of a sort that in HSE06 is almost never as stable as charge +1, except in Ga-rich films with no In. In 12, the form is shallow in r²SCAN, and may ionise in a larger cell. In 10, the form lies over another that a wider search found at its site.", "r²SCAN": -0.13, "LAK": -0.17, "HSE06": -0.2}], "agreement": {"margin": 0.19, "all methods": {"on_each_member's_sign": {"agree": 0, "disagree": 0, "too_close_to_tell": 2}, "on_each_pair's_order": {"agree": 0, "disagree": 0, "too_close_to_tell": 1}}, "LAK against r²SCAN": {"on_each_member's_sign": {"agree": 0, "disagree": 0, "too_close_to_tell": 2}, "on_each_pair's_order": {"agree": 0, "disagree": 0, "too_close_to_tell": 1}, "mean_difference": -0.06, "mean_absolute_difference_as_percent_of_the_mean_size": null, "mean_absolute_difference_in_changes_between_members_as_percent_of_their_mean_size": null}, "HSE06 against r²SCAN": {"on_each_member's_sign": {"agree": 0, "disagree": 0, "too_close_to_tell": 2}, "on_each_pair's_order": {"agree": 0, "disagree": 0, "too_close_to_tell": 1}, "mean_difference": -0.075, "mean_absolute_difference_as_percent_of_the_mean_size": null, "mean_absolute_difference_in_changes_between_members_as_percent_of_their_mean_size": null}}}, {"quantity": "the mean over a film of the Zn 2p shift of the nearest metal to an H on metal at charge +1, with the hole, in eV", "methods_and_checks": ["Plane-wave PAW DFT in VASP 6.6.1, with the potentials In_d, Ga_d_GW, Zn, O and H, at 450 eV, in a periodic amorphous cell of about 72 metal atoms, made self-consistent at the one k-point (¼, ¼, ¼). Each run begins with a rough one in PBEsol, which in a charged cell gives a BRMIX warning, as it starts from neutral atoms. Every run is a single point at a structure that r²SCAN relaxed in our DFT code, in a cell that a learned potential had quenched. A defect's structure is a minimum from a search about one site. It needn't be the lowest there, nor its charge the stable one. The cell has one defect for about 100 O, and a uniform background cancels any charge. Its O are matched to the perfect film's by the least movement, which also names any vacant site, and a distance from the defect is from the nearest of that site and its H. r²SCAN and LAK are meta-GGAs, and HSE06 is a screened hybrid. A shift is a core electron's binding energy, as XPS sees it, less its element's mean in the perfect cell. An initial-state shift has no hole, and is that of the depth of r²SCAN's 1s level, for the metals too. A shift with the hole comes from the cost in total energy of taking an electron from one atom's O 1s, In 3d, Ga 2p or Zn 2p shell and out of the cell, while the valence electrons relax, without spin, and the atoms and the other core electrons are held. That cost less the 1s level's depth is set against its mean over eight O, or two atoms of that metal, drawn at random from the perfect cell, and the difference is added to the initial-state shift. A defect's cell is aligned with the perfect one on the levels of the half of the atoms that lie furthest from the defect. The atoms described are any hydroxyl's O, the nearest metal to any H on metal and, where electrons are trapped, the nearby metal or pair of metals whose spheres gain most s electrons in r²SCAN. Beside an H, those must also match the metals that hold the electrons in our DFT code. If that leaves no O or no metal, the most changed one is added, which is that within 4 Å whose 1s level the defect moves most, up or down. In, Ga and Zn count as bonded to O within 2.65, 2.35 and 2.5 Å, and to H within 2.45, 2.2 and 2.25, and H to O within 1.3. An initial-state shift can have the wrong sign beside a defect: in our first 450 or so defects, r²SCAN's hole added 0.4 to 1.0 eV at a hydroxyl, and took 0.3 to 1.0 eV from a metal with trapped electrons, 0.2 ± 0.1 from a hydride's metal and 0.1 ± 0.2 from an O beside a vacancy. Beside a charged defect that was alone, with no free carriers, the shifts would be roughly 0.2 eV higher for each positive charge and lower for each negative one, which can be 100% of them, and that isn't added. The few drawn atoms leave the zero of the shifts with a hole unsure by about 0.04 eV, or 8% of a shift of 0.5 eV. In five defects' cells, a cutoff of 600 eV or four k-points moved r²SCAN's shifts by at most 0.01 eV, or 2% of their mean size. Between gases, such shifts were within about 5% of those of PySCF with all electrons, though each metal had only two or three gases. No larger cell was tried, and no second code has repeated a film. Against hydroxyls' measured O 1s shifts in eight crystalline hydroxides and oxyhydroxides, r²SCAN's were 14% (0.16 eV) off on average, mostly too small, which passes our bar of 25%. LAK's and HSE06's were 12% off. In amorphous InGaZnO₄, ZnGa₂O₄ and ZnAl₂O₄, seven separations of O 1s from a metal's line, less the same in that metal's own oxide, were 92% (0.23 eV) off in r²SCAN, which misses that bar, though the sources themselves scatter by 0.1 to 0.3 eV. The shifts of metal–metal bonds in GaSe and InSe had the right sign and were 33% too small, but are too few for a test. No shift at a vacancy or a hydride was checked. Sites with no such form, which can be most of them, give no value. Two sites that lead to one form count once, and a quantity is over those that have it in all its methods. The methods share their atoms, so they can agree on a difference that is only the sample's scatter."], "members": [{"member": "In:Ga:Zn = 1:3:2, cooled at 10 K/ps", "note": "Over 4 values, with a standard error of about 0.08.", "r²SCAN": 0.36, "LAK": 0.33, "HSE06": 0.36}, {"member": "In:Ga:Zn = 1:3:6, cooled at 10 K/ps", "note": "Over 9 values, with a standard error of about 0.06. In 1, the form leaves a lasting rearrangement of the film.", "r²SCAN": 0.45, "LAK": 0.43, "HSE06": 0.45}], "agreement": {"margin": 0.11, "all methods": {"on_each_member's_sign": {"agree": 2, "disagree": 0}, "on_each_pair's_order": {"agree": 0, "disagree": 0, "too_close_to_tell": 1}}, "LAK against r²SCAN": {"on_each_member's_sign": {"agree": 2, "disagree": 0}, "on_each_pair's_order": {"agree": 0, "disagree": 0, "too_close_to_tell": 1}, "mean_difference": -0.025, "mean_absolute_difference_as_percent_of_the_mean_size": 6.2, "mean_absolute_difference_in_changes_between_members_as_percent_of_their_mean_size": null}, "HSE06 against r²SCAN": {"on_each_member's_sign": {"agree": 2, "disagree": 0}, "on_each_pair's_order": {"agree": 0, "disagree": 0, "too_close_to_tell": 1}, "mean_difference": 0.0, "mean_absolute_difference_as_percent_of_the_mean_size": 0.0, "mean_absolute_difference_in_changes_between_members_as_percent_of_their_mean_size": null}}}, {"quantity": "the mean over a film of the Zn 2p shift of the nearest metal to an H on metal at charge −1 (with two electrons trapped on metals), with the hole, in eV", "methods_and_checks": ["Plane-wave PAW DFT in VASP 6.6.1, with the potentials In_d, Ga_d_GW, Zn, O and H, at 450 eV, in a periodic amorphous cell of about 72 metal atoms, made self-consistent at the one k-point (¼, ¼, ¼). Each run begins with a rough one in PBEsol, which in a charged cell gives a BRMIX warning, as it starts from neutral atoms. Every run is a single point at a structure that r²SCAN relaxed in our DFT code, in a cell that a learned potential had quenched. A defect's structure is a minimum from a search about one site. It needn't be the lowest there, nor its charge the stable one. The cell has one defect for about 100 O, and a uniform background cancels any charge. Its O are matched to the perfect film's by the least movement, which also names any vacant site, and a distance from the defect is from the nearest of that site and its H. r²SCAN and LAK are meta-GGAs, and HSE06 is a screened hybrid. A shift is a core electron's binding energy, as XPS sees it, less its element's mean in the perfect cell. An initial-state shift has no hole, and is that of the depth of r²SCAN's 1s level, for the metals too. A shift with the hole comes from the cost in total energy of taking an electron from one atom's O 1s, In 3d, Ga 2p or Zn 2p shell and out of the cell, while the valence electrons relax, without spin, and the atoms and the other core electrons are held. That cost less the 1s level's depth is set against its mean over eight O, or two atoms of that metal, drawn at random from the perfect cell, and the difference is added to the initial-state shift. A defect's cell is aligned with the perfect one on the levels of the half of the atoms that lie furthest from the defect. The atoms described are any hydroxyl's O, the nearest metal to any H on metal and, where electrons are trapped, the nearby metal or pair of metals whose spheres gain most s electrons in r²SCAN. Beside an H, those must also match the metals that hold the electrons in our DFT code. If that leaves no O or no metal, the most changed one is added, which is that within 4 Å whose 1s level the defect moves most, up or down. In, Ga and Zn count as bonded to O within 2.65, 2.35 and 2.5 Å, and to H within 2.45, 2.2 and 2.25, and H to O within 1.3. An initial-state shift can have the wrong sign beside a defect: in our first 450 or so defects, r²SCAN's hole added 0.4 to 1.0 eV at a hydroxyl, and took 0.3 to 1.0 eV from a metal with trapped electrons, 0.2 ± 0.1 from a hydride's metal and 0.1 ± 0.2 from an O beside a vacancy. Beside a charged defect that was alone, with no free carriers, the shifts would be roughly 0.2 eV higher for each positive charge and lower for each negative one, which can be 100% of them, and that isn't added. The few drawn atoms leave the zero of the shifts with a hole unsure by about 0.04 eV, or 8% of a shift of 0.5 eV. In five defects' cells, a cutoff of 600 eV or four k-points moved r²SCAN's shifts by at most 0.01 eV, or 2% of their mean size. Between gases, such shifts were within about 5% of those of PySCF with all electrons, though each metal had only two or three gases. No larger cell was tried, and no second code has repeated a film. Against hydroxyls' measured O 1s shifts in eight crystalline hydroxides and oxyhydroxides, r²SCAN's were 14% (0.16 eV) off on average, mostly too small, which passes our bar of 25%. LAK's and HSE06's were 12% off. In amorphous InGaZnO₄, ZnGa₂O₄ and ZnAl₂O₄, seven separations of O 1s from a metal's line, less the same in that metal's own oxide, were 92% (0.23 eV) off in r²SCAN, which misses that bar, though the sources themselves scatter by 0.1 to 0.3 eV. The shifts of metal–metal bonds in GaSe and InSe had the right sign and were 33% too small, but are too few for a test. No shift at a vacancy or a hydride was checked. Sites with no such form, which can be most of them, give no value. Two sites that lead to one form count once, and a quantity is over those that have it in all its methods. The methods share their atoms, so they can agree on a difference that is only the sample's scatter."], "members": [{"member": "In:Ga:Zn = 1:3:2, cooled at 10 K/ps", "note": "Over 9 values, with a standard error of about 0.09. In 2, the form lies over another that a wider search found at its site. In 9, the form is of a sort that in HSE06 is almost never as stable as charge +1, except in Ga-rich films with no In. In 1, the form leaves a lasting rearrangement of the film. In 1, the form relaxes to another structure in HSE06. In 2, the form is shallow in r²SCAN, and may ionise in a larger cell.", "r²SCAN": -0.01, "LAK": -0.04, "HSE06": -0.03}, {"member": "In:Ga:Zn = 1:3:6, cooled at 10 K/ps", "note": "Over 16 values, with a standard error of about 0.06. In 1, the form leaves a lasting rearrangement of the film. In 16, the form is of a sort that in HSE06 is almost never as stable as charge +1, except in Ga-rich films with no In. In 6, the form is shallow in r²SCAN, and may ionise in a larger cell. In 8, the form lies over another that a wider search found at its site.", "r²SCAN": 0.1, "LAK": 0.07, "HSE06": 0.07}], "agreement": {"margin": 0.12, "all methods": {"on_each_member's_sign": {"agree": 0, "disagree": 0, "too_close_to_tell": 2}, "on_each_pair's_order": {"agree": 0, "disagree": 0, "too_close_to_tell": 1}}, "LAK against r²SCAN": {"on_each_member's_sign": {"agree": 0, "disagree": 0, "too_close_to_tell": 2}, "on_each_pair's_order": {"agree": 0, "disagree": 0, "too_close_to_tell": 1}, "mean_difference": -0.03, "mean_absolute_difference_as_percent_of_the_mean_size": null, "mean_absolute_difference_in_changes_between_members_as_percent_of_their_mean_size": null}, "HSE06 against r²SCAN": {"on_each_member's_sign": {"agree": 0, "disagree": 0, "too_close_to_tell": 2}, "on_each_pair's_order": {"agree": 0, "disagree": 0, "too_close_to_tell": 1}, "mean_difference": -0.025, "mean_absolute_difference_as_percent_of_the_mean_size": null, "mean_absolute_difference_in_changes_between_members_as_percent_of_their_mean_size": null}}}, {"quantity": "the mean over a film of the change from the perfect film in the mean initial-state shift of the O within 4 Å of the defect at charge +1, in eV", "methods_and_checks": ["Plane-wave PAW DFT in VASP 6.6.1, with the potentials In_d, Ga_d_GW, Zn, O and H, at 450 eV, in a periodic amorphous cell of about 72 metal atoms, made self-consistent at the one k-point (¼, ¼, ¼). Each run begins with a rough one in PBEsol, which in a charged cell gives a BRMIX warning, as it starts from neutral atoms. Every run is a single point at a structure that r²SCAN relaxed in our DFT code, in a cell that a learned potential had quenched. A defect's structure is a minimum from a search about one site. It needn't be the lowest there, nor its charge the stable one. The cell has one defect for about 100 O, and a uniform background cancels any charge. Its O are matched to the perfect film's by the least movement, which also names any vacant site, and a distance from the defect is from the nearest of that site and its H. r²SCAN and LAK are meta-GGAs, and HSE06 is a screened hybrid. A shift is a core electron's binding energy, as XPS sees it, less its element's mean in the perfect cell. An initial-state shift has no hole, and is that of the depth of r²SCAN's 1s level, for the metals too. A shift with the hole comes from the cost in total energy of taking an electron from one atom's O 1s, In 3d, Ga 2p or Zn 2p shell and out of the cell, while the valence electrons relax, without spin, and the atoms and the other core electrons are held. That cost less the 1s level's depth is set against its mean over eight O, or two atoms of that metal, drawn at random from the perfect cell, and the difference is added to the initial-state shift. A defect's cell is aligned with the perfect one on the levels of the half of the atoms that lie furthest from the defect. The atoms described are any hydroxyl's O, the nearest metal to any H on metal and, where electrons are trapped, the nearby metal or pair of metals whose spheres gain most s electrons in r²SCAN. Beside an H, those must also match the metals that hold the electrons in our DFT code. If that leaves no O or no metal, the most changed one is added, which is that within 4 Å whose 1s level the defect moves most, up or down. In, Ga and Zn count as bonded to O within 2.65, 2.35 and 2.5 Å, and to H within 2.45, 2.2 and 2.25, and H to O within 1.3. An initial-state shift can have the wrong sign beside a defect: in our first 450 or so defects, r²SCAN's hole added 0.4 to 1.0 eV at a hydroxyl, and took 0.3 to 1.0 eV from a metal with trapped electrons, 0.2 ± 0.1 from a hydride's metal and 0.1 ± 0.2 from an O beside a vacancy. Beside a charged defect that was alone, with no free carriers, the shifts would be roughly 0.2 eV higher for each positive charge and lower for each negative one, which can be 100% of them, and that isn't added. The few drawn atoms leave the zero of the shifts with a hole unsure by about 0.04 eV, or 8% of a shift of 0.5 eV. In five defects' cells, a cutoff of 600 eV or four k-points moved r²SCAN's shifts by at most 0.01 eV, or 2% of their mean size. Between gases, such shifts were within about 5% of those of PySCF with all electrons, though each metal had only two or three gases. No larger cell was tried, and no second code has repeated a film. Against hydroxyls' measured O 1s shifts in eight crystalline hydroxides and oxyhydroxides, r²SCAN's were 14% (0.16 eV) off on average, mostly too small, which passes our bar of 25%. LAK's and HSE06's were 12% off. In amorphous InGaZnO₄, ZnGa₂O₄ and ZnAl₂O₄, seven separations of O 1s from a metal's line, less the same in that metal's own oxide, were 92% (0.23 eV) off in r²SCAN, which misses that bar, though the sources themselves scatter by 0.1 to 0.3 eV. The shifts of metal–metal bonds in GaSe and InSe had the right sign and were 33% too small, but are too few for a test. No shift at a vacancy or a hydride was checked. Sites with no such form, which can be most of them, give no value. Two sites that lead to one form count once, and a quantity is over those that have it in all its methods. The methods share their atoms, so they can agree on a difference that is only the sample's scatter."], "members": [{"member": "In:Ga:Zn = 1:3:2, cooled at 10 K/ps", "note": "Over 24 values, with a standard error of about 0.02. In 2, the form lies over another that a wider search found at its site. In 1, the form leaves a lasting rearrangement of the film.", "r²SCAN": 0.12}, {"member": "In:Ga:Zn = 1:3:6, cooled at 10 K/ps", "note": "Over 24 values, with a standard error of about 0.02. In 4, the form leaves a lasting rearrangement of the film.", "r²SCAN": 0.1}]}, {"quantity": "the mean over a film of the change from the perfect film in the mean initial-state shift of the O within 4 Å of the defect at charge −1 (with two electrons trapped on metals), in eV", "methods_and_checks": ["Plane-wave PAW DFT in VASP 6.6.1, with the potentials In_d, Ga_d_GW, Zn, O and H, at 450 eV, in a periodic amorphous cell of about 72 metal atoms, made self-consistent at the one k-point (¼, ¼, ¼). Each run begins with a rough one in PBEsol, which in a charged cell gives a BRMIX warning, as it starts from neutral atoms. Every run is a single point at a structure that r²SCAN relaxed in our DFT code, in a cell that a learned potential had quenched. A defect's structure is a minimum from a search about one site. It needn't be the lowest there, nor its charge the stable one. The cell has one defect for about 100 O, and a uniform background cancels any charge. Its O are matched to the perfect film's by the least movement, which also names any vacant site, and a distance from the defect is from the nearest of that site and its H. r²SCAN and LAK are meta-GGAs, and HSE06 is a screened hybrid. A shift is a core electron's binding energy, as XPS sees it, less its element's mean in the perfect cell. An initial-state shift has no hole, and is that of the depth of r²SCAN's 1s level, for the metals too. A shift with the hole comes from the cost in total energy of taking an electron from one atom's O 1s, In 3d, Ga 2p or Zn 2p shell and out of the cell, while the valence electrons relax, without spin, and the atoms and the other core electrons are held. That cost less the 1s level's depth is set against its mean over eight O, or two atoms of that metal, drawn at random from the perfect cell, and the difference is added to the initial-state shift. A defect's cell is aligned with the perfect one on the levels of the half of the atoms that lie furthest from the defect. The atoms described are any hydroxyl's O, the nearest metal to any H on metal and, where electrons are trapped, the nearby metal or pair of metals whose spheres gain most s electrons in r²SCAN. Beside an H, those must also match the metals that hold the electrons in our DFT code. If that leaves no O or no metal, the most changed one is added, which is that within 4 Å whose 1s level the defect moves most, up or down. In, Ga and Zn count as bonded to O within 2.65, 2.35 and 2.5 Å, and to H within 2.45, 2.2 and 2.25, and H to O within 1.3. An initial-state shift can have the wrong sign beside a defect: in our first 450 or so defects, r²SCAN's hole added 0.4 to 1.0 eV at a hydroxyl, and took 0.3 to 1.0 eV from a metal with trapped electrons, 0.2 ± 0.1 from a hydride's metal and 0.1 ± 0.2 from an O beside a vacancy. Beside a charged defect that was alone, with no free carriers, the shifts would be roughly 0.2 eV higher for each positive charge and lower for each negative one, which can be 100% of them, and that isn't added. The few drawn atoms leave the zero of the shifts with a hole unsure by about 0.04 eV, or 8% of a shift of 0.5 eV. In five defects' cells, a cutoff of 600 eV or four k-points moved r²SCAN's shifts by at most 0.01 eV, or 2% of their mean size. Between gases, such shifts were within about 5% of those of PySCF with all electrons, though each metal had only two or three gases. No larger cell was tried, and no second code has repeated a film. Against hydroxyls' measured O 1s shifts in eight crystalline hydroxides and oxyhydroxides, r²SCAN's were 14% (0.16 eV) off on average, mostly too small, which passes our bar of 25%. LAK's and HSE06's were 12% off. In amorphous InGaZnO₄, ZnGa₂O₄ and ZnAl₂O₄, seven separations of O 1s from a metal's line, less the same in that metal's own oxide, were 92% (0.23 eV) off in r²SCAN, which misses that bar, though the sources themselves scatter by 0.1 to 0.3 eV. The shifts of metal–metal bonds in GaSe and InSe had the right sign and were 33% too small, but are too few for a test. No shift at a vacancy or a hydride was checked. Sites with no such form, which can be most of them, give no value. Two sites that lead to one form count once, and a quantity is over those that have it in all its methods. The methods share their atoms, so they can agree on a difference that is only the sample's scatter."], "members": [{"member": "In:Ga:Zn = 1:3:2, cooled at 10 K/ps", "note": "Over 26 values, with a standard error of about 0.02. In 5, the form leaves a lasting rearrangement of the film. In 26, the form is of a sort that in HSE06 is almost never as stable as charge +1, except in Ga-rich films with no In. In 8, the form lies over another that a wider search found at its site. In 8, the form is shallow in r²SCAN, and may ionise in a larger cell. In 1, the form relaxes to another structure in HSE06.", "r²SCAN": -0.11}, {"member": "In:Ga:Zn = 1:3:6, cooled at 10 K/ps", "note": "Over 31 values, with a standard error of about 0.02. In 2, the form leaves a lasting rearrangement of the film. In 31, the form is of a sort that in HSE06 is almost never as stable as charge +1, except in Ga-rich films with no In. In 14, the form is shallow in r²SCAN, and may ionise in a larger cell. In 16, the form lies over another that a wider search found at its site. In 1, the form relaxes to another structure in HSE06.", "r²SCAN": -0.09}]}, {"quantity": "the mean over a film of the change from the perfect film in the number of the cell's O with an initial-state shift of over +0.8 eV at charge +1", "methods_and_checks": ["Plane-wave PAW DFT in VASP 6.6.1, with the potentials In_d, Ga_d_GW, Zn, O and H, at 450 eV, in a periodic amorphous cell of about 72 metal atoms, made self-consistent at the one k-point (¼, ¼, ¼). Each run begins with a rough one in PBEsol, which in a charged cell gives a BRMIX warning, as it starts from neutral atoms. Every run is a single point at a structure that r²SCAN relaxed in our DFT code, in a cell that a learned potential had quenched. A defect's structure is a minimum from a search about one site. It needn't be the lowest there, nor its charge the stable one. The cell has one defect for about 100 O, and a uniform background cancels any charge. Its O are matched to the perfect film's by the least movement, which also names any vacant site, and a distance from the defect is from the nearest of that site and its H. r²SCAN and LAK are meta-GGAs, and HSE06 is a screened hybrid. A shift is a core electron's binding energy, as XPS sees it, less its element's mean in the perfect cell. An initial-state shift has no hole, and is that of the depth of r²SCAN's 1s level, for the metals too. A shift with the hole comes from the cost in total energy of taking an electron from one atom's O 1s, In 3d, Ga 2p or Zn 2p shell and out of the cell, while the valence electrons relax, without spin, and the atoms and the other core electrons are held. That cost less the 1s level's depth is set against its mean over eight O, or two atoms of that metal, drawn at random from the perfect cell, and the difference is added to the initial-state shift. A defect's cell is aligned with the perfect one on the levels of the half of the atoms that lie furthest from the defect. The atoms described are any hydroxyl's O, the nearest metal to any H on metal and, where electrons are trapped, the nearby metal or pair of metals whose spheres gain most s electrons in r²SCAN. Beside an H, those must also match the metals that hold the electrons in our DFT code. If that leaves no O or no metal, the most changed one is added, which is that within 4 Å whose 1s level the defect moves most, up or down. In, Ga and Zn count as bonded to O within 2.65, 2.35 and 2.5 Å, and to H within 2.45, 2.2 and 2.25, and H to O within 1.3. An initial-state shift can have the wrong sign beside a defect: in our first 450 or so defects, r²SCAN's hole added 0.4 to 1.0 eV at a hydroxyl, and took 0.3 to 1.0 eV from a metal with trapped electrons, 0.2 ± 0.1 from a hydride's metal and 0.1 ± 0.2 from an O beside a vacancy. Beside a charged defect that was alone, with no free carriers, the shifts would be roughly 0.2 eV higher for each positive charge and lower for each negative one, which can be 100% of them, and that isn't added. The few drawn atoms leave the zero of the shifts with a hole unsure by about 0.04 eV, or 8% of a shift of 0.5 eV. In five defects' cells, a cutoff of 600 eV or four k-points moved r²SCAN's shifts by at most 0.01 eV, or 2% of their mean size. Between gases, such shifts were within about 5% of those of PySCF with all electrons, though each metal had only two or three gases. No larger cell was tried, and no second code has repeated a film. Against hydroxyls' measured O 1s shifts in eight crystalline hydroxides and oxyhydroxides, r²SCAN's were 14% (0.16 eV) off on average, mostly too small, which passes our bar of 25%. LAK's and HSE06's were 12% off. In amorphous InGaZnO₄, ZnGa₂O₄ and ZnAl₂O₄, seven separations of O 1s from a metal's line, less the same in that metal's own oxide, were 92% (0.23 eV) off in r²SCAN, which misses that bar, though the sources themselves scatter by 0.1 to 0.3 eV. The shifts of metal–metal bonds in GaSe and InSe had the right sign and were 33% too small, but are too few for a test. No shift at a vacancy or a hydride was checked. Sites with no such form, which can be most of them, give no value. Two sites that lead to one form count once, and a quantity is over those that have it in all its methods. The methods share their atoms, so they can agree on a difference that is only the sample's scatter."], "members": [{"member": "In:Ga:Zn = 1:3:2, cooled at 10 K/ps", "note": "Over 24 values, with a standard error of about 0.21. In 2, the form lies over another that a wider search found at its site. In 1, the form leaves a lasting rearrangement of the film.", "r²SCAN": 0.83}, {"member": "In:Ga:Zn = 1:3:6, cooled at 10 K/ps", "note": "Over 24 values, with a standard error of about 0.18. In 4, the form leaves a lasting rearrangement of the film.", "r²SCAN": 0.75}]}, {"quantity": "the mean over a film of the change from the perfect film in the number of the cell's O with an initial-state shift of over +0.8 eV at charge −1 (with two electrons trapped on metals)", "methods_and_checks": ["Plane-wave PAW DFT in VASP 6.6.1, with the potentials In_d, Ga_d_GW, Zn, O and H, at 450 eV, in a periodic amorphous cell of about 72 metal atoms, made self-consistent at the one k-point (¼, ¼, ¼). Each run begins with a rough one in PBEsol, which in a charged cell gives a BRMIX warning, as it starts from neutral atoms. Every run is a single point at a structure that r²SCAN relaxed in our DFT code, in a cell that a learned potential had quenched. A defect's structure is a minimum from a search about one site. It needn't be the lowest there, nor its charge the stable one. The cell has one defect for about 100 O, and a uniform background cancels any charge. Its O are matched to the perfect film's by the least movement, which also names any vacant site, and a distance from the defect is from the nearest of that site and its H. r²SCAN and LAK are meta-GGAs, and HSE06 is a screened hybrid. A shift is a core electron's binding energy, as XPS sees it, less its element's mean in the perfect cell. An initial-state shift has no hole, and is that of the depth of r²SCAN's 1s level, for the metals too. A shift with the hole comes from the cost in total energy of taking an electron from one atom's O 1s, In 3d, Ga 2p or Zn 2p shell and out of the cell, while the valence electrons relax, without spin, and the atoms and the other core electrons are held. That cost less the 1s level's depth is set against its mean over eight O, or two atoms of that metal, drawn at random from the perfect cell, and the difference is added to the initial-state shift. A defect's cell is aligned with the perfect one on the levels of the half of the atoms that lie furthest from the defect. The atoms described are any hydroxyl's O, the nearest metal to any H on metal and, where electrons are trapped, the nearby metal or pair of metals whose spheres gain most s electrons in r²SCAN. Beside an H, those must also match the metals that hold the electrons in our DFT code. If that leaves no O or no metal, the most changed one is added, which is that within 4 Å whose 1s level the defect moves most, up or down. In, Ga and Zn count as bonded to O within 2.65, 2.35 and 2.5 Å, and to H within 2.45, 2.2 and 2.25, and H to O within 1.3. An initial-state shift can have the wrong sign beside a defect: in our first 450 or so defects, r²SCAN's hole added 0.4 to 1.0 eV at a hydroxyl, and took 0.3 to 1.0 eV from a metal with trapped electrons, 0.2 ± 0.1 from a hydride's metal and 0.1 ± 0.2 from an O beside a vacancy. Beside a charged defect that was alone, with no free carriers, the shifts would be roughly 0.2 eV higher for each positive charge and lower for each negative one, which can be 100% of them, and that isn't added. The few drawn atoms leave the zero of the shifts with a hole unsure by about 0.04 eV, or 8% of a shift of 0.5 eV. In five defects' cells, a cutoff of 600 eV or four k-points moved r²SCAN's shifts by at most 0.01 eV, or 2% of their mean size. Between gases, such shifts were within about 5% of those of PySCF with all electrons, though each metal had only two or three gases. No larger cell was tried, and no second code has repeated a film. Against hydroxyls' measured O 1s shifts in eight crystalline hydroxides and oxyhydroxides, r²SCAN's were 14% (0.16 eV) off on average, mostly too small, which passes our bar of 25%. LAK's and HSE06's were 12% off. In amorphous InGaZnO₄, ZnGa₂O₄ and ZnAl₂O₄, seven separations of O 1s from a metal's line, less the same in that metal's own oxide, were 92% (0.23 eV) off in r²SCAN, which misses that bar, though the sources themselves scatter by 0.1 to 0.3 eV. The shifts of metal–metal bonds in GaSe and InSe had the right sign and were 33% too small, but are too few for a test. No shift at a vacancy or a hydride was checked. Sites with no such form, which can be most of them, give no value. Two sites that lead to one form count once, and a quantity is over those that have it in all its methods. The methods share their atoms, so they can agree on a difference that is only the sample's scatter."], "members": [{"member": "In:Ga:Zn = 1:3:2, cooled at 10 K/ps", "note": "Over 26 values, with a standard error of about 0.23. In 5, the form leaves a lasting rearrangement of the film. In 26, the form is of a sort that in HSE06 is almost never as stable as charge +1, except in Ga-rich films with no In. In 8, the form lies over another that a wider search found at its site. In 8, the form is shallow in r²SCAN, and may ionise in a larger cell. In 1, the form relaxes to another structure in HSE06.", "r²SCAN": 0.15}, {"member": "In:Ga:Zn = 1:3:6, cooled at 10 K/ps", "note": "Over 31 values, with a standard error of about 0.20. In 2, the form leaves a lasting rearrangement of the film. In 31, the form is of a sort that in HSE06 is almost never as stable as charge +1, except in Ga-rich films with no In. In 14, the form is shallow in r²SCAN, and may ionise in a larger cell. In 16, the form lies over another that a wider search found at its site. In 1, the form relaxes to another structure in HSE06.", "r²SCAN": -0.29}]}]}